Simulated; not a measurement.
{"formula": "CaNi2P4", "space_group": "Fddd", "property": "band gap", "method": {"name": "HSE06, without phonons or spin–orbit coupling", "program": "dft", "known_error": "In our tests HSE06 closed several narrow gaps, of up to 0.3 eV, and an optical one of 0.75 eV. A zero can also be false where the real crystal has a lower symmetry."}, "values": {"band_gap_eV": 0.0}, "structure": {"origin_choice": 2, "cell": {"a": 5.13, "b": 9.254, "c": 19.026}, "sites": [["Ca", "8a", 0.125, 0.125, 0.125], ["Ni", "16g", 0.125, 0.125, 0.5043], ["P", "32h", 0.064, 0.3172, 0.5693]], "relaxed_in": "r²SCAN", "starting_structure": "a calculated one, made by putting other elements into a structure from the Materials Project or the Crystallography Open Database and relaxing it with the learned potential PET-OMat"}, "ground_state": {"method": "r²SCAN", "program": "dft", "energy_above_hull_meV_per_atom": 29, "band_gap_eV": 0.0, "magnetic_order": "none"}, "run_times": {"this_property": ["HSE06 single point with band energies (14 atoms, 81 k-points, bands at 11 k-points): 21 s on 16 vCPUs (AMD EPYC)."]}}